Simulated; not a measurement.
{"formula": "MnPd5Sb", "space_group": "P4/mmm", "property": "electric field gradients and quadrupole couplings", "method": {"name": "r²SCAN", "program": "our DFT code", "known_error": "In our tests on 74 crystals, none a known magnet or with a U, 83 quadrupole couplings lay typically 10% from the measured ones, but small ones can be far off, and in four salts with nearly degenerate d orbitals Fe's Mössbauer splittings were mostly 1.6 to 3 times too large."}, "notes": ["The gradients are for atoms at rest. Vzz is the tensor's principal value of largest size. A coupling is the size of eQVzz/h, for the isotope's tabulated quadrupole moment Q (Stone, IAEA, INDC(NDS)-0833, 2021). A site's number counts its element's sites in the structure's order.", "Spin–orbit coupling is left out, which can move the gradients at and beside Sb. In our tests it moved some heavy elements' by next to nothing, and Bi's in Bi₂Se₃ by over half.", "The gradients are those of the magnetic state, whose order, uneven filling of the orbitals or slight distortion can give a site a gradient or an asymmetry that the structure's symmetry forbids. Where it makes a site's atoms differ, the largest is given. An NQR line leaves out the hyperfine field of that order, which would split it.", "The remaining notes are on the crystal's structure and ground state.", "r²SCAN can give a metal moments that are too large, or that the real one lacks, and can choose the wrong order."], "caution": "Some of these results are doubtful; see the notes after them.", "structure": {"cell": {"a": 3.999, "c": 7.294}, "sites": [["Mn", "1a", 0, 0, 0], ["Pd", "1c", 0.5, 0.5, 0], ["Pd", "4i", 0, 0.5, 0.2625], ["Sb", "1d", 0.5, 0.5, 0.5]], "relaxed_in": "r²SCAN", "starting_structure": "a calculated one from the Open Quantum Materials Database"}, "values": {"sites": {"Mn": {"Vzz_1e21_V_per_m2": -0.26, "asymmetry": 0.0, "isotope": "55Mn", "quadrupole_coupling_size_MHz": 2.07, "highest_NQR_line_MHz": 0.621}, "Pd1": {"Vzz_1e21_V_per_m2": -4.41, "asymmetry": 0.0, "isotope": "105Pd", "quadrupole_coupling_size_MHz": 70.3, "highest_NQR_line_MHz": 21.1}, "Pd2": {"Vzz_1e21_V_per_m2": 4.43, "asymmetry": 0.11, "isotope": "105Pd", "quadrupole_coupling_size_MHz": 70.8, "highest_NQR_line_MHz": 21.2}, "Sb": {"Vzz_1e21_V_per_m2": -4.24, "asymmetry": 0.0, "Vzz_axis": "along c", "isotope": "121Sb", "quadrupole_coupling_size_MHz": 55.7, "highest_NQR_line_MHz": 16.7}}}, "ground_state": {"method": "r²SCAN", "program": "our DFT code", "energy_above_hull_meV_per_atom": 8, "magnetic_order": "ferromagnetic"}, "notes_on_the_results": {"notes": ["By Löwdin's projections, Sb's p orbital along the axis of Vzz holds 1.12 electrons, and the two across it 1.08 each on average. These counts move charge from anions to cations, so they compare only between sites with like neighbours, and to about 0.03 electron. In our tests an imbalance of under 0.2 electron followed the gradient poorly.", "The gradient at Pd1 and Pd2 is what is left of large parts that cancel. In our repeats of gradients over 0.3 × 10²¹ V/m² that passed our other checks, our DFT code's and VASP's sizes differed by over a quarter at 3 of 36 sites of Pd and 12 of 55 of Pt.", "At Mn, Pd1 and Pd2, a coarser mesh of k-points may change the gradient by up to a quarter, or by 0.04 × 10²¹ V/m² where it is small."]}, "run_times": {"this_property": ["Our DFT code, r²SCAN single point with electric field gradients, 2 runs (7 atoms, spin-polarised): 27 s (1,452 k-points) and 67 s (3,388 k-points) on 16 vCPUs (AMD EPYC).", "Our DFT code, r²SCAN single point (7 atoms, 800 k-points, spin-polarised): 64 s on 4 vCPUs (AMD EPYC).", "Together these used 29 vCPU-minutes."]}}